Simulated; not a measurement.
{"fragment": "TiCl4", "formula": "TiCl4", "face": "C54-TiSi₂(111)", "about": "Part of a network of reactions for the thermal atomic layer deposition of TiSi2 on itself. The slab was cut from the crystal at rev-vdW-DF2's lattice (a = 4.805, b = 8.267, c = 8.541 Å), and is 6.9 Å thick, with its lowest 42% of atoms held and Si outermost. In rev-vdW-DF2 it had the lowest surface energy of 26 endings of 9 low-index faces that aren't polar, each in its smallest cell, at chemical potentials midway between those of the film's equilibria with its two neighbouring solids. In rev-vdW-DF2's tests of this slab with Cl, CO and an adatom, a finer k-mesh than the energies' moved an energy of adsorption by up to 0.01 eV (1.1%), a wider cell (where the site was the same) by 0.006 eV (0.5%), and more held layers by 0.04 eV (3.5%), where the percentages are of those energies' mean size. The film is taken to be this form of the crystal, though it may grow in another, or be amorphous.", "method": "Plane-wave PAW DFT. rev-vdW-DF2 made the structures and vibrations, from starts that learned potentials proposed, and r²SCAN+rVV10, optB88-vdW and RPBE are single points on those structures. optB88-vdW is close kin to rev-vdW-DF2, so their agreement shows little, and RPBE has no dispersion, so it binds large fragments too weakly. A star marks what is adsorbed. Each fragment is alone in its cell on a clean face, where a film that grows is crowded and rough. Energies are electronic, with no zero-point energy unless they say so. The slab is Ti24Si48, with its lowest 30 atoms held, in a cell of 1.36 nm² by 22.5 Å, with a dipole correction. Its k-mesh is 2×2 shifted for structures and 3×3 for energies, which are extrapolated from a Gaussian smearing of 0.2 eV. Each energy had a search for lower electronic states. rev-vdW-DF2's also tested for a magnet, and the other methods have spin only where it found one. Free molecules and solids were relaxed in rev-vdW-DF2 too, in cells and meshes of their own, and each method has one cutoff for them and the slab. Atoms count as bonded within 1.22 times the sum of their covalent radii plus 0.1 Å, and hollows of different stacking aren't told apart. Wavenumbers are with the slab held still, so by the reduced mass the stretch of a bond to one of its atoms is too low, by up to about half where that atom is much the lighter.", "search": "The learned potential PET-MAD relaxed 112 starts, which were made by bringing the free molecule down onto the face, and as that could put its centre on the slab, 72 more that were docked. It then tried 96 changes to the lowest. Another learned potential relaxed 144 more starts. DFT relaxed 5 of the proposed structures.", "known_errors": ["Against 9 binding energies of H, O and small molecules on Ru, Rh and Ir, derived from measurements, the mean absolute error was 0.33 eV (29% of the mean size) in rev-vdW-DF2, 0.49 (43%) in r²SCAN+rVV10, 0.33 (29%) in optB88-vdW and 0.29 (25%) in RPBE. In rev-vdW-DF2, all of them were too strong. RPBE's error is mostly that of NH₃ and two alkanes, which it binds too weakly or not at all. In rev-vdW-DF2, 7 differences between them of over 0.2 eV (0.61 on average) were 25% off, and 100% had the right sign. So rev-vdW-DF2 missed our pass mark (0.2 eV and 25%, with differences under 50% off and 85% right in sign). Trends between faces are barely tested. No measured case had a halogen, a precursor or a large ligand, or was on Mo or a compound.", "In all 26 whole reactions that were checked against tabulated enthalpies (of metal halides, carbonyls and RuO₄), all four methods put the way from the gaseous precursor to the film too far uphill, by a mean 1.6 to 1.9 eV a molecule (47% to 57% of the mean size). Their spread doesn't show this error, and how it's shared among the steps is unknown.", "A random 75 early fragments were searched again, about three times as hard and from another seed. In rev-vdW-DF2 that found a state over 0.1 eV lower (3% of a mean formation energy) in 6 of them, by at most 0.8 eV. The larger ones among them had had about 50 to 65 starts on PET-MAD, where later ones have 112."], "adsorption_energy_eV": {"reaction": "TiCl4(g) → TiCl4*", "rev-vdW-DF2": -0.77, "r²SCAN+rVV10": -0.77, "optB88-vdW": -0.79, "RPBE": 0.67, "range": "1.46 eV, 195% of their mean size (0.02 eV without RPBE)", "signs": "differ, but only by RPBE's"}, "formation_energy_eV": {"reaction": "Ti(solid) + 4 HCl(g) → TiCl4* + 2 H2(g)", "rev-vdW-DF2": -5.57, "r²SCAN+rVV10": -5.81, "optB88-vdW": -5.85, "RPBE": -3.99, "range": "1.86 eV, 35% of their mean size (0.28 eV without RPBE)", "signs": "agree"}, "desorption": {"about": "Whole, by detailed balance with an ideal gas, assuming that every collision sticks with no barrier, on 15 sites a nm². It may react sooner. The adsorbate's atoms vibrate harmonically on a rigid slab, with imaginary modes and those under 50 cm⁻¹ raised to that, which understates the entropy of what is loosely bound.", "°C": [200, 300, 400], "rev-vdW-DF2_zero_point_change_on_adsorbing_eV": 0.0, "free_energy_of_adsorption_at_10_Pa_eV": {"rev-vdW-DF2": [0.47, 0.72, 0.96], "r²SCAN+rVV10": [0.48, 0.73, 0.97], "optB88-vdW": [0.46, 0.7, 0.95]}, "log10_rate_constant_per_s": {"rev-vdW-DF2": [8.8, 10.0, 10.9], "r²SCAN+rVV10": [8.9, 10.1, 11.0], "optB88-vdW": [8.6, 9.9, 10.8], "range": [0.3, 0.2, 0.2]}, "unbound_at_this_structure_or_too_weakly_bound_for_a_rate_in": ["RPBE"]}, "in_rev-vdW-DF2": {"bonded": "Ti to 2 Si and 1 Ti; Cl to 1 Ti (×2)", "bonds_to_the_slab_Å": {"Ti1–Si(s)": [2.52, 3.01], "Ti1–Ti(s)": [3.34], "Cl3–Ti(s)": [2.57], "Cl4–Ti(s)": [2.56]}, "own_bonds_Å": {"Ti1–Cl2": 2.25, "Ti1–Cl3": 2.44, "Ti1–Cl4": 2.46, "Ti1–Cl5": 2.27}, "bader_charge_e": -0.67, "bader_charges_e": {"Ti1": 1.69, "Cl2": -0.54, "Cl3": -0.63, "Cl4": -0.63, "Cl5": -0.57}, "work_function_eV": {"clean": 4.68, "with_it": 5.3}, "d_band_centre_of_the_bonded_atoms_when_clean_eV": 1.13, "largest_move_of_a_slab_atom_Å": 0.25, "wavenumbers_cm-1": "43 47 53 56 79 122 126 157 162 195 216 219 259 352 404", "poses_and_their_eV_above_it_on_the_structures_mesh": [["Ti to 2 Si and 1 Ti; Cl to 1 Ti (×2)", 0.0], ["Ti to 3 Si and 2 Ti; Cl to 1 Si (×2); Cl to 1 Ti", 0.2], ["Ti to 2 Si; Cl to 1 Si; Cl to 1 Ti", 0.22]], "structure_Å": "Ti1 0.00 0.00 1.59; Cl2 1.40 1.10 2.96; Cl3 -1.52 1.90 1.75; Cl4 1.47 -1.97 1.72; Cl5 -1.69 -1.31 2.33; Ti(s) 1.29 -1.88 -0.84; Si(s) 0.21 0.43 -0.88; Si(s) 2.52 0.41 0.00; Ti(s) -1.79 1.93 -0.81"}, "run_times": ["a search for a fragment's poses with the learned potential PET-MAD (77 atoms): 620 s on 16 vCPUs (AMD EPYC).", "relaxations with a learned potential, and not DFT (77 atoms): 11 s on one shared H100.", "rev-vdW-DF2 relaxation of a slab, 6 runs (72 to 77 atoms): 25 to 153 s each on 16 vCPUs (AMD EPYC).", "rev-vdW-DF2 single point on a slab, with a search for lower electronic states, 3 runs (72 to 77 atoms): 15 to 228 s each on 16 vCPUs (AMD EPYC).", "r²SCAN+rVV10 single point on a slab, with a search for lower electronic states, 2 runs (72 to 77 atoms): 68 to 134 s each on 16 vCPUs (AMD EPYC).", "optB88-vdW single point on a slab, with a search for lower electronic states, 2 runs (72 to 77 atoms): 23 to 48 s each on 16 vCPUs (AMD EPYC).", "RPBE single point on a slab, with a search for lower electronic states, 2 runs (72 to 77 atoms): 31 to 37 s each on 16 vCPUs (AMD EPYC).", "rev-vdW-DF2 force constants of an adsorbate by finite differences in the DFT code (77 atoms): 455 s on 16 vCPUs (AMD EPYC)."]}